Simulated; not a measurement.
{"formula": "Cu2MgSiS4", "space_group": "I-42m", "property": "point defect", "of": {"defect": "Li on Mg's site"}, "method": {"name": "r²SCAN supercell at one k-point, searched from several starting structures in PBEsol, corrected for its size, and set against HSE06's band edges", "program": "VASP 6.6.1, with our DFT code for the band edges and the permittivity, and pydefect 0.10.1 for the correction", "known_error": "Twenty-four acceptors' levels were 0.26 eV from measured ones on average, and mostly too deep; formation energies were 0.5 eV off for Schottky and Frenkel pairs, nearly all in halides, and a like calculation of neutral oxygen vacancies was 0.8 eV off."}, "notes": ["Charges from +1 to −1 were calculated, in a supercell of 48 atoms whose images lie 9.9 Å apart. There, at one mean-value k-point, away from Γ, VASP relaxed eight defect structures with PBEsol, and then, with r²SCAN, the best at each charge that the defect held. A relaxation stops, often at its first step in the second functional, once it is predicted to gain under 4 meV more in the first or 8 meV in the second, and that gain is counted. One that runs out of steps may have up to 50 meV left. The size correction (after Kumagai and Oba) uses a static permittivity of 8.2.", "The remaining notes are on the crystal's structure and ground state.", "r²SCAN puts Cu's and Ag's filled d levels too high, so such a compound's gap is typically 0.6 to 1.1 eV too narrow, and can close."], "caution": "Some of these results are doubtful; see the notes after them.", "structure": {"cell": {"a": 5.391, "c": 10.228}, "sites": [["Cu", "4d", 0, 0.5, 0.25], ["Mg", "2a", 0, 0, 0], ["Si", "2b", 0, 0, 0.5], ["S", "8i", 0.2249, 0.2249, 0.3742]], "relaxed_in": "r²SCAN", "starting_structure": "a calculated one from the Open Quantum Materials Database"}, "values": {"host_band_gap_eV": 2.98, "stable_charges": [0, -1], "transition_levels": [{"charges": "0/-1", "above_valence_band_eV": 0.22, "below_conduction_band_eV": 2.75, "kind": "shallow acceptor"}], "formation_energy_with_fermi_level_at_valence_band_top_eV": {"0": 0.84, "-1": 1.06}, "formation_energy_with_fermi_level_in_mid_gap_eV": -0.42, "growth_for_these_energies": {"favours_the_defect": "most", "chemical_potentials_from_elements_at_0_K_eV": {"Li": -1.97, "Mg": -2.5}, "in_equilibrium_with": ["elemental Cu", "solid Cu₃SiS₄ from Alexandria", "solid Mg₂SiS₄ from the Materials Project", "solid Li₂MgSiS₄ from Alexandria"]}}, "ground_state": {"method": "r²SCAN", "program": "our DFT code", "energy_above_hull_meV_per_atom": 3, "magnetic_order": "none"}, "notes_on_the_results": {"notes": ["Aligned by the mean electrostatic potential, HSE06's valence-band top lies 0.78 eV below r²SCAN's, and its conduction-band bottom 0.07 eV above r²SCAN's, whose gap is 2.13 eV with the supercell's settings. Unless it is said below, a deep level stays put while those edges move, so its depth changes by that edge's shift.", "The level (0/−1) is shallow: no deeper state of its hole was found by a search that began in PBEsol, and a hydrogen-like model with a calculated band mass of 1.1 free-electron masses binds it by roughly 0.22 eV.", "At a charge of −1, it has 4 S at 2.43 Å, where Mg had 4 S at 2.46 Å.", "These energies put the crystal 3 meV per atom above its competing phases of other formulas, which is within the functional's error, so it is taken as level with them, which narrows the chemical potentials' range or fixes them.", "With the Fermi level less than 1.91 eV below the conduction-band bottom its energy is below zero, so it would form until it had pushed the Fermi level back.", "Only the nearest neighbours are listed, so longer bonds may be left out. HSE06 often makes so wide a gap too narrow, by a few tenths of an eV or, in the widest, by over 2 eV, so levels may lie further from one edge or both than is given, and one just inside the true gap may be missed. The edges' error also passes into the formation energies of charged states, and of those with a shallow or localised carrier."]}, "run_times": {"this_property": ["Our DFT code, r²SCAN single point (8 atoms, 75 k-points): 7 s on 4 vCPUs (Intel Xeon).", "Our DFT code, HSE06 single point with band energies (8 atoms, 75 k-points, bands at 4 k-points): 22 s on 16 vCPUs (Intel Xeon).", "Our DFT code, r²SCAN single point with band energies (8 atoms, 147 k-points, bands at 4 k-points): 7 s on 4 vCPUs (Intel Xeon).", "Our DFT code, r²SCAN DFPT Γ-point phonons, permittivity and Born charges with their ground state (8 atoms, 5×5×5 k-mesh, further k-points of its own for the field's response): 21 s on 16 vCPUs (AMD EPYC).", "pydefect, finite-size charge corrections, 7 runs: 2 to 3 s each on 4 vCPUs (AMD EPYC), summing to 15 s.", "Its runs, timed or not, include those on the perfect crystal, and any on an element, but not those behind its hull of competing phases."]}}